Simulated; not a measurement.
{"formula": "La2MgIrO6", "space_group": "P2_1/c", "property": "orbital make-up of the electronic states", "method": {"name": "r²SCAN, with Löwdin's projections of the states", "program": "our DFT code", "known_error": "In our tests on 61 crystals, our DFT code and VASP agreed within 0.05 eV on a centre and 1 point on a share nine times in ten, but another choice of orbitals often changes a share by 10 to 60% of itself, and typically moves a centre by 0.1 eV, or by 0.3 for an early metal's d and 0.7 for a metal's p."}, "notes": ["Our DFT code projects the states on free atoms' orbitals, made orthogonal by Löwdin's method, and our own script averages over energy, so counts and shares are approximate.", "A shell's centre is the mean energy of the middle 80% of its filled states, over all its element's atoms, and its marks are the means around their 10% and 90% points. Its count includes its share of the bonds, so a formally empty shell has one too.", "What a shell has below the lowest energy that is counted, as in the 2s bands of N, O and F, is left out, so its count can be short.", "Energies are from the valence-band top, and states are counted down to −12 eV. A shell may have gaps between its marks, so its centre is a mean and needn't be a level. Weight in a distant band can pull a mark far out, and the centre too.", "The shares of the highest filled and the lowest empty state are means over any states that are degenerate with them. Those within 0.3 eV can differ, since a flatter band nearby can outweigh that state.", "The rest of the states lies in shells that aren't named, such as most elements' outer s, or in no orbital, as between the atoms. Most metals' empty p shells aren't projected on, so their neighbours' counts and shares take in part of that weight.", "The d shell of La is wide enough to take in part of the neighbours' states, so its weight in the filled states can be too high.", "The f shell of La is empty in the free atom, so its count is mixed in from other states, and its weight in the filled states depends much on the projection.", "These states are calculated without spin–orbit coupling, which would split Ir 5d, and could mix or swap the make-up of the band edges.", "The remaining notes are on the crystal's structure and ground state.", "The ground state's two gaps alone don't show whether spin–orbit coupling has inverted the bands.", "The magnetic orders were compared without spin–orbit coupling, which is strong on Ir, and can change which is lowest.", "r²SCAN can choose the wrong magnetic order, or give one to a crystal that really has none."], "caution": "The crystal's structure or ground state is in some doubt; see the notes after the results.", "structure": {"cell": {"a": 5.6, "b": 5.651, "c": 9.613, "beta": 125.2}, "sites": [["La", "4e", 0.2382, 0.0419, 0.7488], ["Mg", "2a", 0, 0, 0], ["Ir", "2d", 0.5, 0, 0.5], ["O", "4e", 0.1624, 0.2111, 0.4536], ["O", "4e", 0.252, 0.7163, 0.4575], ["O", "4e", 0.3342, 0.0167, 0.253]], "relaxed_in": "r²SCAN", "starting_structure": "a calculated one from the Materials Project"}, "values": {"filled_shells": {"La 5d": {"electrons_per_atom": 1.2, "centre_eV": -4.25, "lower_mark_eV": -6.3, "upper_mark_eV": -1.8}, "La 4f": {"electrons_per_atom": 0.2, "centre_eV": -3.16, "lower_mark_eV": -5.5, "upper_mark_eV": -0.9}, "Ir 5d": {"electrons_per_atom": 6.7, "centre_eV": -3.58, "lower_mark_eV": -6.5, "upper_mark_eV": -0.3}, "O 2p": {"electrons_per_atom": 4.9, "centre_eV": -3.85, "lower_mark_eV": -6.2, "upper_mark_eV": -1.9}}, "shares_within_0.3_eV_of_the_valence_band_top_percent": {"Ir 5d": 55, "O 2p": 38, "La 5d": 4, "La 4f": 1, "the rest": 2}, "shares_within_0.3_eV_of_the_conduction_band_bottom_percent": {"Ir 5d": 60, "O 2p": 33, "La 5d": 3, "La 4f": 2, "the rest": 2}, "shares_of_the_highest_filled_state_percent": {"Ir 5d": 55, "O 2p": 40, "La 5d": 3, "La 4f": 2, "the rest": 1}, "shares_of_the_lowest_empty_state_percent": {"Ir 5d": 65, "O 2p": 28, "La 5d": 4, "La 4f": 1, "the rest": 3}, "other_spins_edge_below_the_valence_band_top_eV": 0.14, "other_spins_edge_above_the_conduction_band_bottom_eV": 2.67, "top_and_bottom_have_opposite_spins": false}, "ground_state": {"method": "r²SCAN", "program": "our DFT code", "energy_above_hull_meV_per_atom": 0, "magnetic_order": "ferromagnetic"}, "notes_on_the_results": {"notes": ["The remaining notes are on the crystal's structure and ground state.", "Without a U, the gap in r²SCAN of a compound with moments on an open d shell can be several times too narrow."]}, "run_times": {"this_property": ["Our DFT code, r²SCAN single point with density of states (20 atoms, 120 k-points, 700-point k-mesh for the density of states, spin-polarised): 83 s on 16 vCPUs (AMD EPYC)."]}}